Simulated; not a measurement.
{"formula": "SrNiF6", "space_group": "R-3m", "property": "band gap under pressure", "method": {"name": "r²SCAN+U (U = 2.4 eV on Ni), from cells of slightly less and more volume with the shape and atoms relaxed, at 0 K", "program": "dft", "known_error": "In our tests of r²SCAN on nine mostly stiff crystals without moments, the gap's dE/d ln V was on average 1.0 eV from the measured one and its dE/dP 7 meV per GPa, though a soft crystal's error per GPa can be many times that."}, "notes": ["The remaining notes are on the crystal's structure and ground state.", "In a compound of low-spin Fe, Co or Ni without moments, the gap in r²SCAN+U can be too wide as well as too narrow."], "caution": "Some of these results are doubtful; see the notes after them.", "values": {"gap_slope_with_pressure_meV_per_GPa": -8.0, "gap_slope_with_log_volume_eV": 0.53, "least_direct_gap_slope_with_log_volume_eV": 0.53, "hydrostatic_bulk_modulus_GPa": 65.7}, "structure": {"cell": {"a": 7.105, "c": 6.626}, "sites": [["Sr", "3a", 0, 0, 0], ["Ni", "3b", 0, 0, 0.5], ["F", "18h", 0.115, 0.885, 0.6614]], "relaxed_in": "r²SCAN+U (U = 2.4 eV on Ni)", "starting_structure": "a measured one from the Crystallography Open Database"}, "ground_state": {"method": "r²SCAN+U", "program": "dft", "energy_above_hull_meV_per_atom": 0, "band_gap_eV": 2.27, "magnetic_order": "none"}, "notes_on_the_results": {"notes": ["With 2% less and more volume (steps of 0.02 in ln V), and the shape and atoms relaxed, the pressure changes by +1.41 and −1.22 GPa, which is a bulk modulus of 65.7 GPa. Each 1% of volume changes a by 0.39% and c by 0.22%.", "The r²SCAN+U gap changes by −10 meV when squeezed and by +11 meV when stretched, so dE/d ln V is 0.53 eV and dE/dP is −8.0 meV per GPa.", "The gap stays direct, so the least direct gap has nearly the same slope.", "A slope of under 1 eV in the volume is within the method's error, so even its sign is unsure."]}, "run_times": {"this_property": ["r²SCAN+U relaxation in a fixed cell, 7 runs (8 atoms, 432 k-points): from 15 s (2 steps) to 54 s (4 steps) on 4 vCPUs (AMD EPYC), summing to 3.8 min.", "r²SCAN+U single point with band energies, 3 runs (8 atoms, 432 k-points, bands at 39 k-points): 17 to 18 s each on 4 vCPUs (AMD EPYC), summing to 52 s.", "Together these used 19 vCPU-minutes."]}}